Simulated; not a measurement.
{"formula": "Y4Sb3Te", "space_group": "Pmmm", "property": "phonon-limited electrical resistivity", "method": {"name": "Harmonic phonons and their coupling to the electrons by linear response in PBEsol, with spin–orbit coupling, and then the Boltzmann equation, whose result our own script scales to the converged plasma energy", "program": "dft", "known_error": "In our tests on 16 heavy metals it gave 0.6 to 1.3 times the measured resistivities, and typically 0.85 times."}, "notes": ["The mesh of phonons stands for a supercell 12 Å wide. The electrons' smearing of 0.4 eV, with which the phonons were calculated, can hide a weak charge-density wave. For the sums over the Fermi surface, the phonons and their coupling were interpolated onto a much denser mesh.", "The resistivity that is given without an axis is the inverse of the conductivity's mean over directions, the mean free path is a mean too, and the plasma energy a root mean square.", "The mean free path isn't scaled to the converged plasma energy, and its convergence with the mesh for the Fermi surface wasn't checked. With an eighth of the points on the mesh for the Fermi surface, the resistivity comes out within 1%, and the wire's differs by under 1%. The full mesh's density of states is within 3% of the converged one. The phonons' own mesh wasn't refined. At q = (0, 0, 0.5), q = (0, 0.5, 0.5), q = (0.5, 0, 0.5) and q = (0.5, 0.5, 0.5) in the reciprocal axes of the cell that is given, where a distortion would double the primitive cell, the phonons are merely interpolated, so an instability there could be missed.", "In our tests on 19 superconductors, which were without spin–orbit coupling, λ in PBEsol missed the value inferred from experiment by a factor of 1.4 on average.", "It's in PBEsol since we don't run r²SCAN's linear response with spin–orbit coupling."], "caution": "Some of these results are doubtful; see the notes after them.", "values": {"resistivity_300K_microohm_cm": 20, "resistivity_by_axis_300K_microohm_cm": {"a": 20, "b": 20, "c": 21}, "resistivity_rise_300K_percent_per_K": 0.36, "resistivity_77K_microohm_cm": 3.5, "resistivity_of_8nm_wire_along_best_of_three_axes_300K_microohm_cm": 37, "current_weighted_mean_free_path_300K_nm": 14, "drude_lifetime_300K_fs": 19, "electronic_thermal_conductivity_by_wiedemann_franz_300K_W_per_m_K": 36, "plasma_energy_eV": 3.6, "plasma_energy_by_axis_eV": {"a": 3.6, "b": 3.6, "c": 3.5}, "root_mean_square_fermi_speed_1e6_m_per_s": 0.73, "states_of_both_spins_at_fermi_level_per_eV_per_atom": 0.26, "electron_phonon_coupling_lambda": 0.19, "transport_electron_phonon_coupling": 0.23, "phonon_energy_below_which_half_of_the_transport_coupling_lies_meV": 17, "phonon_energy_below_which_half_of_the_resistivity_at_77K_lies_meV": 15}, "structure": {"cell": {"a": 4.365, "b": 6.171, "c": 8.731}, "sites": [["Y", "1a", 0, 0, 0], ["Y", "1c", 0, 0, 0.5], ["Y", "2t", 0.5, 0.5, 0.2419], ["Sb", "1e", 0, 0.5, 0], ["Sb", "2s", 0.5, 0, 0.2518], ["Te", "1g", 0, 0.5, 0.5]], "relaxed_in": "r²SCAN+rVV10", "starting_structure": "a calculated one from the Alexandria database"}, "ground_state": {"method": "r²SCAN+rVV10", "program": "dft", "energy_above_hull_meV_per_atom": 2, "magnetic_order": "none"}, "notes_on_the_results": {"notes": ["The values aren't for the structure given, but for the one to which it relaxes again in PBEsol without dispersion forces or spin–orbit coupling, where its volume is 3.0% smaller.", "In μΩ cm, the resistivity is 1207 times the transport coupling, λ_tr, over the square of the plasma energy in eV, times 0.97 for how fully 300 K excites the phonons, and times 0.98 for the rest: the current favours the states that scatter least, and the bands change within kT of the Fermi level. The rise with temperature and the value at 77 K are by Ziman's formula, which at 77 K lay 10 to 80% above the full Boltzmann equation in our tests.", "The wire is a square one along b, the best of three directions at right angles, whose walls scatter every electron diffusely. Wires in other directions may differ: in our two tests on cubic metals, they gave up to 7% more in NiAl, and about twice as much in ReO₃."]}, "run_times": {"this_property": ["PBEsol single point, 2 runs (8 atoms): 9 s (54 k-points) and 22 s (384 k-points) on 4 vCPUs (Intel Xeon).", "PBEsol relaxation (8 atoms, 180 k-points, 5 steps): 19 s on 4 vCPUs (Intel Xeon).", "PBEsol+SOC DFPT electron–phonon coupling with its ground state, Boltzmann resistivity and Eliashberg equations (8 atoms, 216 k-points, 8-point q-mesh, 4,096-point fine k- and q-mesh): 2.9 h on 60 vCPUs (Intel Xeon).", "Together these used 171 vCPU-hours."]}}